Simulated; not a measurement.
{"material": "amorphous Ta₀.₇Sc₀.₃O₂.₂ on GaN", "family": "amorphous insulators on GaN and silicon carbide", "design": {"channel": "GaN", "host": "Ta", "guest": "Sc", "share": 0.3, "nitrogen": 0}, "what": "one periodic stack of amorphous Ta₀.₇Sc₀.₃O₂.₂ and GaN(0001), with two interfaces", "formula": "Ga120Sc10Ta24H18N120O84", "method": "Quenched from the melt with the learned potential PET-MAD, and partly relaxed in r²SCAN with the channel's inner planes held. The barriers use this stack's line-up, HSE06 edges for the channel, and dielectric-dependent PBE0 edges for the vibrating glass. The channel is two mirrored halves, whose backs are capped with hydrogen and face each other across a gap.", "check_against_measurements": {"summary": "Barriers for holes were compared with 18 photoemission values from three groups, mostly of simple oxides on GaN. A change of insulator within one group's values was 0.63 eV off, against 1.03 eV for predicting no change, but among the metal oxides alone it was hardly better than predicting no change. Barriers for electrons failed the same check (1.6 eV off, no better than no change), and oxynitrides, the interface's own dipole and the other properties are unchecked.", "properties": {"barrier for holes": {"bar": "missed, with an error in a change of 0.63 eV, where 0.5 was allowed and predicting no change gives 1.03", "least_change_taken_as_resolved": "0.65 eV"}}, "failed": {"barrier for electrons": "an error in a change of 1.63 eV, against a bar of 0.50 and 1.60 for predicting no change"}}, "known_limit": "Against 12 measured cases on GaN and SiC, ten of this method's conduction edges were within about 0.8 eV, as often high as low. MgO's was about 3 eV too low, and that of an oxide of Al and Ti 1.5 eV too high. So a change in the barrier for electrons between insulators was no better than predicting none.", "caveats": ["By our own rule, a cell is partly crystallised if its cations' strongest Bragg peak is over half a perfect crystal's. Glassy ones have 0.15 to 0.4 of it, and some lie between.", "The hybrid's gaps of these glasses can miss those of real films by about 2 eV either way. Silica's is 9.9 eV against a measured 8.9 (Afanas'ev and Stesmans, 2000), and MgO's barriers on GaN are 2.3 eV for holes and 0.1 for electrons, against a measured 1.2 and 2.8 (Supardan and colleagues, 2019)."], "against_photoemission": "This very pair wasn't compared. In the check's Ta₂O₅ on GaN, the insulator's conduction edge over the channel's valence edge is 0.78 eV above one group's measured value, and the barrier for holes is 0.44 eV above one group's measured value. This design may miss by another amount.", "quench_ps": 13.8, "partly_crystallised": false, "strongest_bragg_peak_of_the_cations": 0.394, "barriers_ev": {"electrons": 1.502, "holes": 1.176}, "r2scan_gap_at_one_k_point_ev": 2.279, "largest_force_left_ev_angstrom": 0.115, "structure_from_learned_potential": {"lattice_angstrom": [[9.567, 5.524, 0.0], [-9.567, 5.524, 0.0], [0.0, 0.0, 49.525]], "sites_fractional": [["Ga", 0.9998, 0.5054, 0.567], ["Ga", 0.1703, 0.8376, 0.5661], ["Ga", 0.998, 0.003, 0.566], ["Ga", 0.1642, 0.3353, 0.5653], ["Ga", 0.3331, 0.6699, 0.5663], ["Ga", 0.3267, 0.1707, 0.5667], ["Ga", 0.5009, 0.504, 0.5666], ["Ga", 0.6654, 0.8364, 0.5675], ["Ga", 0.4985, 0.0022, 0.5667], ["Ga", 0.6649, 0.3395, 0.5661], ["Ga", 0.8342, 0.6708, 0.5651], ["Ga", 0.8281, 0.1676, 0.5668], ["N", 0.1671, 0.6694, 0.5533], ["N", 0.3333, 0.0058, 0.554], ["N", 0.1614, 0.1698, 0.5524], ["N", 0.3335, 0.5025, 0.5536], ["N", 0.4992, 0.8351, 0.5534], ["N", 0.4958, 0.3354, 0.5537], ["N", 0.6677, 0.6716, 0.5536], ["N", 0.8302, 0.0015, 0.5538], ["N", 0.6632, 0.1714, 0.5538], ["N", 0.8345, 0.5034, 0.5532], ["N", 0.0028, 0.8374, 0.5534], ["N", 0.9949, 0.3356, 0.5541], ["Ga", 0.1668, 0.6669, 0.5141], ["Ga", 0.3336, 0.001, 0.5144], ["Ga", 0.166, 0.1669, 0.5137], ["Ga", 0.3338, 0.5005, 0.5142], ["Ga", 0.5001, 0.8335, 0.5143], ["Ga", 0.4992, 0.3335, 0.5143], ["Ga", 0.6667, 0.6676, 0.5142], ["Ga", 0.8327, 0.9999, 0.5144], ["Ga", 0.6661, 0.1673, 0.5144], ["Ga", 0.8339, 0.5002, 0.514], ["Ga", 0.0008, 0.8341, 0.5141], ["Ga", 0.9989, 0.3335, 0.5144], ["N", 0.0, 0.5, 0.5012], ["N", 0.1667, 0.8333, 0.5012], ["N", 0.0, 0.0, 0.5012], ["N", 0.1667, 0.3333, 0.5012], ["N", 0.3333, 0.6667, 0.5012], ["N", 0.3333, 0.1667, 0.5012], ["N", 0.5, 0.5, 0.5012], ["N", 0.6667, 0.8333, 0.5012], ["N", 0.5, 0.0, 0.5012], ["N", 0.6667, 0.3333, 0.5012], ["N", 0.8333, 0.6667, 0.5012], ["N", 0.8333, 0.1667, 0.5012], ["Ga", 0.0, 0.5, 0.4616], ["Ga", 0.1667, 0.8333, 0.4616], ["Ga", 0.0, 0.0, 0.4616], ["Ga", 0.1667, 0.3333, 0.4616], ["Ga", 0.3333, 0.6667, 0.4616], ["Ga", 0.3333, 0.1667, 0.4616], ["Ga", 0.5, 0.5, 0.4616], ["Ga", 0.6667, 0.8333, 0.4616], ["Ga", 0.5, 0.0, 0.4616], ["Ga", 0.6667, 0.3333, 0.4616], ["Ga", 0.8333, 0.6667, 0.4616], ["Ga", 0.8333, 0.1667, 0.4616], ["N", 0.1667, 0.6667, 0.4487], ["N", 0.3333, 1.0, 0.4487], ["N", 0.1667, 0.1667, 0.4487], ["N", 0.3333, 0.5, 0.4487], ["N", 0.5, 0.8333, 0.4487], ["N", 0.5, 0.3333, 0.4487], ["N", 0.6667, 0.6667, 0.4487], ["N", 0.8333, 1.0, 0.4487], ["N", 0.6667, 0.1667, 0.4487], ["N", 0.8333, 0.5, 0.4487], ["N", 0.0, 0.8333, 0.4487], ["N", 1.0, 0.3333, 0.4487], ["Ga", 0.1667, 0.6667, 0.4092], ["Ga", 0.3333, 1.0, 0.4092], ["Ga", 0.1667, 0.1667, 0.4092], ["Ga", 0.3333, 0.5, 0.4092], ["Ga", 0.5, 0.8333, 0.4092], ["Ga", 0.5, 0.3333, 0.4092], ["Ga", 0.6667, 0.6667, 0.4092], ["Ga", 0.8333, 1.0, 0.4092], ["Ga", 0.6667, 0.1667, 0.4092], ["Ga", 0.8333, 0.5, 0.4092], ["Ga", 0.0, 0.8333, 0.4092], ["Ga", 1.0, 0.3333, 0.4092], ["N", 0.0, 0.5, 0.3963], ["N", 0.1667, 0.8333, 0.3963], ["N", 0.0, 0.0, 0.3963], ["N", 0.1667, 0.3333, 0.3963], ["N", 0.3333, 0.6667, 0.3963], ["N", 0.3333, 0.1667, 0.3963], ["N", 0.5, 0.5, 0.3963], ["N", 0.6667, 0.8333, 0.3963], ["N", 0.5, 0.0, 0.3963], ["N", 0.6667, 0.3333, 0.3963], ["N", 0.8333, 0.6667, 0.3963], ["N", 0.8333, 0.1667, 0.3963], ["Ga", 0.0, 0.5, 0.3568], ["Ga", 0.1667, 0.8333, 0.3568], ["Ga", 0.0, 0.0, 0.3568], ["Ga", 0.1667, 0.3333, 0.3568], ["Ga", 0.3333, 0.6667, 0.3568], ["Ga", 0.3333, 0.1667, 0.3568], ["Ga", 0.5, 0.5, 0.3568], ["Ga", 0.6667, 0.8333, 0.3568], ["Ga", 0.5, 0.0, 0.3568], ["Ga", 0.6667, 0.3333, 0.3568], ["Ga", 0.8333, 0.6667, 0.3568], ["Ga", 0.8333, 0.1667, 0.3568], ["N", 0.1667, 0.6667, 0.3438], ["N", 0.3333, 1.0, 0.3438], ["N", 0.1667, 0.1667, 0.3438], ["N", 0.3333, 0.5, 0.3438], ["N", 0.5, 0.8333, 0.3438], ["N", 0.5, 0.3333, 0.3438], ["N", 0.6667, 0.6667, 0.3438], ["N", 0.8333, 1.0, 0.3438], ["N", 0.6667, 0.1667, 0.3438], ["N", 0.8333, 0.5, 0.3438], ["N", 0.0, 0.8333, 0.3438], ["N", 1.0, 0.3333, 0.3438], ["H", 0.3333, 1.0, 0.3232], ["H", 0.1667, 0.1667, 0.3232], ["H", 0.3333, 0.5, 0.3232], ["H", 0.5, 0.8333, 0.3232], ["H", 0.6667, 0.6667, 0.3232], ["H", 0.6667, 0.1667, 0.3232], ["H", 0.8333, 0.5, 0.3232], ["H", 0.0, 0.8333, 0.3232], ["H", 1.0, 0.3333, 0.3232], ["Ga", 0.9967, 0.4959, 0.0026], ["Ga", 0.1599, 0.8268, 0.9986], ["Ga", 0.9942, 0.9909, 0.9996], ["Ga", 0.166, 0.3335, 0.0017], ["Ga", 0.3311, 0.6644, 0.0003], ["Ga", 0.3325, 0.168, 0.9976], ["Ga", 0.5011, 0.4989, 0.0013], ["Ga", 0.6629, 0.8261, 0.0013], ["Ga", 0.4979, 0.9936, 0.9985], ["Ga", 0.6643, 0.3264, 0.0026], ["Ga", 0.8302, 0.6562, 0.0016], ["Ga", 0.8379, 0.1648, 0.9985], ["N", 0.1648, 0.6651, 0.0134], ["N", 0.3301, 0.998, 0.0102], ["N", 0.1623, 0.1611, 0.0117], ["N", 0.334, 0.5003, 0.0137], ["N", 0.4968, 0.8298, 0.0131], ["N", 0.4971, 0.3289, 0.0132], ["N", 0.6678, 0.6623, 0.0141], ["N", 0.8305, 0.9956, 0.0122], ["N", 0.6664, 0.1574, 0.0121], ["N", 0.8305, 0.4929, 0.015], ["N", 0.9967, 0.8269, 0.0134], ["N", 0.9987, 0.3301, 0.0137], ["Ga", 0.1669, 0.6672, 0.0525], ["Ga", 0.3328, 1.0, 0.0511], ["Ga", 0.1663, 0.1654, 0.0518], ["Ga", 0.3337, 0.5008, 0.0528], ["Ga", 0.4993, 0.8331, 0.0524], ["Ga", 0.4991, 0.3325, 0.0525], ["Ga", 0.667, 0.6661, 0.053], ["Ga", 0.8332, 0.9998, 0.052], ["Ga", 0.6669, 0.1644, 0.052], ["Ga", 0.8332, 0.4996, 0.0536], ["Ga", 1.0, 0.8326, 0.0525], ["Ga", 0.9995, 0.3325, 0.0528], ["N", 0.0, 0.5, 0.0654], ["N", 0.1667, 0.8333, 0.0654], ["N", 0.0, 0.0, 0.0654], ["N", 0.1667, 0.3333, 0.0654], ["N", 0.3333, 0.6667, 0.0654], ["N", 0.3333, 0.1667, 0.0654], ["N", 0.5, 0.5, 0.0654], ["N", 0.6667, 0.8333, 0.0654], ["N", 0.5, 0.0, 0.0654], ["N", 0.6667, 0.3333, 0.0654], ["N", 0.8333, 0.6667, 0.0654], ["N", 0.8333, 0.1667, 0.0654], ["Ga", 0.0, 0.5, 0.1049], ["Ga", 0.1667, 0.8333, 0.1049], ["Ga", 0.0, 0.0, 0.1049], ["Ga", 0.1667, 0.3333, 0.1049], ["Ga", 0.3333, 0.6667, 0.1049], ["Ga", 0.3333, 0.1667, 0.1049], ["Ga", 0.5, 0.5, 0.1049], ["Ga", 0.6667, 0.8333, 0.1049], ["Ga", 0.5, 0.0, 0.1049], ["Ga", 0.6667, 0.3333, 0.1049], ["Ga", 0.8333, 0.6667, 0.1049], ["Ga", 0.8333, 0.1667, 0.1049], ["N", 0.1667, 0.6667, 0.1178], ["N", 0.3333, 1.0, 0.1178], ["N", 0.1667, 0.1667, 0.1178], ["N", 0.3333, 0.5, 0.1178], ["N", 0.5, 0.8333, 0.1178], ["N", 0.5, 0.3333, 0.1178], ["N", 0.6667, 0.6667, 0.1178], ["N", 0.8333, 1.0, 0.1178], ["N", 0.6667, 0.1667, 0.1178], ["N", 0.8333, 0.5, 0.1178], ["N", 0.0, 0.8333, 0.1178], ["N", 1.0, 0.3333, 0.1178], ["Ga", 0.1667, 0.6667, 0.1573], ["Ga", 0.3333, 1.0, 0.1573], ["Ga", 0.1667, 0.1667, 0.1573], ["Ga", 0.3333, 0.5, 0.1573], ["Ga", 0.5, 0.8333, 0.1573], ["Ga", 0.5, 0.3333, 0.1573], ["Ga", 0.6667, 0.6667, 0.1573], ["Ga", 0.8333, 1.0, 0.1573], ["Ga", 0.6667, 0.1667, 0.1573], ["Ga", 0.8333, 0.5, 0.1573], ["Ga", 0.0, 0.8333, 0.1573], ["Ga", 1.0, 0.3333, 0.1573], ["N", 0.0, 0.5, 0.1702], ["N", 0.1667, 0.8333, 0.1702], ["N", 0.0, 0.0, 0.1702], ["N", 0.1667, 0.3333, 0.1702], ["N", 0.3333, 0.6667, 0.1702], ["N", 0.3333, 0.1667, 0.1702], ["N", 0.5, 0.5, 0.1702], ["N", 0.6667, 0.8333, 0.1702], ["N", 0.5, 0.0, 0.1702], ["N", 0.6667, 0.3333, 0.1702], ["N", 0.8333, 0.6667, 0.1702], ["N", 0.8333, 0.1667, 0.1702], ["Ga", 0.0, 0.5, 0.2098], ["Ga", 0.1667, 0.8333, 0.2098], ["Ga", 0.0, 0.0, 0.2098], ["Ga", 0.1667, 0.3333, 0.2098], ["Ga", 0.3333, 0.6667, 0.2098], ["Ga", 0.3333, 0.1667, 0.2098], ["Ga", 0.5, 0.5, 0.2098], ["Ga", 0.6667, 0.8333, 0.2098], ["Ga", 0.5, 0.0, 0.2098], ["Ga", 0.6667, 0.3333, 0.2098], ["Ga", 0.8333, 0.6667, 0.2098], ["Ga", 0.8333, 0.1667, 0.2098], ["N", 0.1667, 0.6667, 0.2227], ["N", 0.3333, 1.0, 0.2227], ["N", 0.1667, 0.1667, 0.2227], ["N", 0.3333, 0.5, 0.2227], ["N", 0.5, 0.8333, 0.2227], ["N", 0.5, 0.3333, 0.2227], ["N", 0.6667, 0.6667, 0.2227], ["N", 0.8333, 1.0, 0.2227], ["N", 0.6667, 0.1667, 0.2227], ["N", 0.8333, 0.5, 0.2227], ["N", 0.0, 0.8333, 0.2227], ["N", 1.0, 0.3333, 0.2227], ["H", 0.3333, 1.0, 0.2433], ["H", 0.1667, 0.1667, 0.2433], ["H", 0.3333, 0.5, 0.2433], ["H", 0.5, 0.8333, 0.2433], ["H", 0.6667, 0.6667, 0.2433], ["H", 0.6667, 0.1667, 0.2433], ["H", 0.8333, 0.5, 0.2433], ["H", 0.0, 0.8333, 0.2433], ["H", 1.0, 0.3333, 0.2433], ["Sc", 0.6517, 0.2535, 0.8931], ["O", 0.1095, 0.6495, 0.6518], ["O", 0.915, 0.5784, 0.7477], ["O", 0.5283, 0.539, 0.6035], ["O", 0.191, 0.3678, 0.9649], ["O", 0.3162, 0.0571, 0.6434], ["Ta", 0.6541, 0.4861, 0.6308], ["Sc", 0.0842, 0.739, 0.8851], ["Ta", 0.1039, 0.1935, 0.7434], ["O", 0.6679, 0.4149, 0.915], ["O", 0.9608, 0.391, 0.816], ["O", 0.9083, 0.6065, 0.8156], ["O", 0.7878, 0.1387, 0.603], ["O", 0.9951, 0.0013, 0.7562], ["O", 0.225, 0.9054, 0.8633], ["O", 0.1182, 0.4669, 0.9217], ["Ta", 0.2884, 0.5869, 0.7485], ["O", 0.1789, 0.5826, 0.776], ["O", 0.327, 0.6568, 0.604], ["O", 0.8973, 0.1251, 0.9045], ["O", 0.1777, 0.8309, 0.6041], ["O", 0.3214, 0.5388, 0.6469], ["O", 0.0188, 0.368, 0.6501], ["O", 0.6842, 0.3271, 0.9663], ["O", 0.1028, 0.8136, 0.7711], ["O", 0.456, 0.1929, 0.8788], ["O", 0.1049, 0.8397, 0.7087], ["O", 0.8507, 0.6754, 0.6024], ["Ta", 0.9568, 0.7958, 0.941], ["O", 0.6687, 0.3862, 0.6019], ["O", 0.7634, 0.7217, 0.9247], ["Ta", 0.0041, 0.7128, 0.6255], ["O", 0.2607, 0.7836, 0.9157], ["O", 0.1156, 0.7886, 0.9616], ["O", 0.8749, 0.3168, 0.756], ["Ta", 0.7999, 0.4515, 0.9407], ["Ta", 0.3097, 0.3409, 0.9418], ["O", 0.5633, 0.0814, 0.6495], ["Ta", 0.4695, 0.2807, 0.7317], ["O", 0.8658, 0.2998, 0.6957], ["Ta", 0.1447, 0.6214, 0.9413], ["O", 0.6833, 0.3492, 0.6564], ["O", 0.9785, 0.6284, 0.9221], ["Sc", 0.9897, 0.8057, 0.7425], ["O", 0.1521, 0.3626, 0.602], ["Sc", 0.8942, 0.4401, 0.6641], ["O", 0.2135, 0.4044, 0.7377], ["O", 0.3401, 0.2113, 0.9607], ["O", 0.471, 0.3443, 0.643], ["Sc", 0.025, 0.6275, 0.7828], ["O", 0.2708, 0.1911, 0.7376], ["O", 0.8458, 0.5845, 0.6479], ["Sc", 0.6101, 0.6034, 0.7733], ["Sc", 0.8529, 0.761, 0.838], ["Sc", 0.9621, 0.1905, 0.6735], ["O", 0.4941, 0.983, 0.6034], ["Ta", 0.5464, 0.2495, 0.7972], ["O", 0.5245, 0.7759, 0.9182], ["Ta", 0.1462, 0.0681, 0.6281], ["O", 0.4299, 0.4897, 0.9179], ["O", 0.9912, 0.4943, 0.9649], ["O", 0.9691, 0.5576, 0.6976], ["O", 0.8752, 0.8968, 0.8638], ["O", 0.1106, 0.1685, 0.6528], ["Sc", 0.0018, 0.0327, 0.8882], ["Ta", 0.4553, 0.895, 0.9267], ["Ta", 0.4879, 0.1985, 0.6595], ["O", 0.8974, 0.6466, 0.8652], ["O", 0.7909, 0.7552, 0.7584], ["Ta", 0.308, 0.0936, 0.8566], ["O", 0.3207, 0.8647, 0.6746], ["O", 0.5932, 0.4323, 0.7959], ["O", 0.8399, 0.321, 0.9213], ["O", 0.5538, 0.046, 0.9057], ["O", 0.147, 0.2278, 0.9207], ["Ta", 0.8574, 0.4118, 0.7251], ["O", 0.6708, 0.3473, 0.7231], ["O", 0.2829, 0.1767, 0.6019], ["O", 0.2542, 0.6763, 0.7187], ["O", 0.044, 0.89, 0.9089], ["O", 0.8275, 0.6207, 0.9642], ["O", 0.7643, 0.3437, 0.8604], ["O", 0.4846, 0.1831, 0.7625], ["O", 0.7942, 0.0447, 0.6553], ["O", 0.4648, 0.6545, 0.763], ["O", 0.8961, 0.179, 0.9626], ["Ta", 0.919, 0.5009, 0.8459], ["O", 0.806, 0.0485, 0.7936], ["Ta", 0.9815, 0.2612, 0.9299], ["O", 0.9708, 0.9361, 0.9633], ["O", 0.3019, 0.6702, 0.963], ["Ta", 0.1665, 0.7337, 0.6919], ["O", 0.6449, 0.8373, 0.6053], ["O", 0.6234, 0.6334, 0.6488], ["O", 0.1752, 0.1388, 0.8648], ["O", 0.3963, 0.1486, 0.821], ["O", 0.7083, 0.7451, 0.8065], ["Sc", 0.3543, 0.8928, 0.6338], ["Ta", 0.8519, 0.9048, 0.7869], ["O", 0.5031, 0.8255, 0.6446], ["Ta", 0.4968, 0.664, 0.6294], ["O", 0.046, 0.8734, 0.6442], ["Ta", 0.1586, 0.4931, 0.6251], ["O", 0.6306, 0.7813, 0.9657], ["O", 0.0005, 0.0047, 0.6028], ["O", 0.0255, 0.5387, 0.605], ["O", 0.0111, 0.1635, 0.7118], ["O", 0.4874, 0.9689, 0.9612], ["O", 0.0523, 0.2492, 0.7772], ["O", 0.4395, 0.2077, 0.6954], ["O", 0.0833, 0.5761, 0.8651], ["Ta", 0.6661, 0.0065, 0.6278], ["O", 0.6966, 0.2224, 0.8003], ["Ta", 0.5816, 0.6589, 0.9367], ["Ta", 0.8905, 0.2492, 0.7902], ["O", 0.9775, 0.9157, 0.8112], ["O", 0.4931, 0.5028, 0.9642], ["O", 0.5166, 0.4555, 0.7416]]}, "structure_after_r2scan": {"lattice_angstrom": [[9.567, 5.524, 0.0], [-9.567, 5.524, 0.0], [0.0, 0.0, 49.525]], "sites_fractional": [["Ga", 0.0021, 0.5049, 0.5668], ["Ga", 0.1715, 0.8372, 0.5657], ["Ga", 0.0004, 0.0025, 0.566], ["Ga", 0.1661, 0.3353, 0.5652], ["Ga", 0.3353, 0.67, 0.5666], ["Ga", 0.329, 0.17, 0.5666], ["Ga", 0.5027, 0.5031, 0.5667], ["Ga", 0.6675, 0.8355, 0.5674], ["Ga", 0.5002, 0.0012, 0.5673], ["Ga", 0.667, 0.3393, 0.5664], ["Ga", 0.8368, 0.6711, 0.5648], ["Ga", 0.8299, 0.1667, 0.5668], ["N", 0.1693, 0.6691, 0.5533], ["N", 0.3358, 0.0054, 0.554], ["N", 0.1636, 0.17, 0.5525], ["N", 0.3356, 0.5028, 0.5538], ["N", 0.5014, 0.8349, 0.5536], ["N", 0.4983, 0.3354, 0.5539], ["N", 0.6693, 0.6707, 0.5536], ["N", 0.8323, 0.001, 0.5538], ["N", 0.6646, 0.1707, 0.5541], ["N", 0.8363, 0.5029, 0.5532], ["N", 0.0048, 0.8377, 0.553], ["N", 0.9965, 0.3351, 0.5542], ["Ga", 0.1671, 0.6669, 0.5141], ["Ga", 0.3341, 0.001, 0.5144], ["Ga", 0.1662, 0.167, 0.5138], ["Ga", 0.334, 0.5006, 0.5143], ["Ga", 0.5003, 0.8335, 0.5144], ["Ga", 0.4995, 0.3335, 0.5144], ["Ga", 0.6668, 0.6676, 0.5142], ["Ga", 0.833, 0.9998, 0.5144], ["Ga", 0.666, 0.1671, 0.5146], ["Ga", 0.834, 0.5001, 0.514], ["Ga", 0.001, 0.8343, 0.5139], ["Ga", 0.999, 0.3334, 0.5144], ["N", 0.0, 0.5, 0.5012], ["N", 0.1667, 0.8333, 0.5012], ["N", 0.0, 0.0, 0.5012], ["N", 0.1667, 0.3333, 0.5012], ["N", 0.3333, 0.6667, 0.5012], ["N", 0.3333, 0.1667, 0.5012], ["N", 0.5, 0.5, 0.5012], ["N", 0.6667, 0.8333, 0.5012], ["N", 0.5, 0.0, 0.5012], ["N", 0.6667, 0.3333, 0.5012], ["N", 0.8333, 0.6667, 0.5012], ["N", 0.8333, 0.1667, 0.5012], ["Ga", 0.0, 0.5, 0.4616], ["Ga", 0.1667, 0.8333, 0.4616], ["Ga", 0.0, 0.0, 0.4616], ["Ga", 0.1667, 0.3333, 0.4616], ["Ga", 0.3333, 0.6667, 0.4616], ["Ga", 0.3333, 0.1667, 0.4616], ["Ga", 0.5, 0.5, 0.4616], ["Ga", 0.6667, 0.8333, 0.4616], ["Ga", 0.5, 0.0, 0.4616], ["Ga", 0.6667, 0.3333, 0.4616], ["Ga", 0.8333, 0.6667, 0.4616], ["Ga", 0.8333, 0.1667, 0.4616], ["N", 0.1667, 0.6667, 0.4487], ["N", 0.3333, 1.0, 0.4487], ["N", 0.1667, 0.1667, 0.4487], ["N", 0.3333, 0.5, 0.4487], ["N", 0.5, 0.8333, 0.4487], ["N", 0.5, 0.3333, 0.4487], ["N", 0.6667, 0.6667, 0.4487], ["N", 0.8333, 1.0, 0.4487], ["N", 0.6667, 0.1667, 0.4487], ["N", 0.8333, 0.5, 0.4487], ["N", 0.0, 0.8333, 0.4487], ["N", 1.0, 0.3333, 0.4487], ["Ga", 0.1667, 0.6667, 0.4092], ["Ga", 0.3333, 1.0, 0.4092], ["Ga", 0.1667, 0.1667, 0.4092], ["Ga", 0.3333, 0.5, 0.4092], ["Ga", 0.5, 0.8333, 0.4092], ["Ga", 0.5, 0.3333, 0.4092], ["Ga", 0.6667, 0.6667, 0.4092], ["Ga", 0.8333, 1.0, 0.4092], ["Ga", 0.6667, 0.1667, 0.4092], ["Ga", 0.8333, 0.5, 0.4092], ["Ga", 0.0, 0.8333, 0.4092], ["Ga", 1.0, 0.3333, 0.4092], ["N", 0.0, 0.5, 0.3963], ["N", 0.1667, 0.8333, 0.3963], ["N", 0.0, 0.0, 0.3963], ["N", 0.1667, 0.3333, 0.3963], ["N", 0.3333, 0.6667, 0.3963], ["N", 0.3333, 0.1667, 0.3963], ["N", 0.5, 0.5, 0.3963], ["N", 0.6667, 0.8333, 0.3963], ["N", 0.5, 0.0, 0.3963], ["N", 0.6667, 0.3333, 0.3963], ["N", 0.8333, 0.6667, 0.3963], ["N", 0.8333, 0.1667, 0.3963], ["Ga", 0.0, 0.5, 0.3568], ["Ga", 0.1667, 0.8333, 0.3568], ["Ga", 0.0, 0.0, 0.3568], ["Ga", 0.1667, 0.3333, 0.3568], ["Ga", 0.3333, 0.6667, 0.3568], ["Ga", 0.3333, 0.1667, 0.3568], ["Ga", 0.5, 0.5, 0.3568], ["Ga", 0.6667, 0.8333, 0.3568], ["Ga", 0.5, 0.0, 0.3568], ["Ga", 0.6667, 0.3333, 0.3568], ["Ga", 0.8333, 0.6667, 0.3568], ["Ga", 0.8333, 0.1667, 0.3568], ["N", 0.1667, 0.6667, 0.3438], ["N", 0.3333, 1.0, 0.3438], ["N", 0.1667, 0.1667, 0.3438], ["N", 0.3333, 0.5, 0.3438], ["N", 0.5, 0.8333, 0.3438], ["N", 0.5, 0.3333, 0.3438], ["N", 0.6667, 0.6667, 0.3438], ["N", 0.8333, 1.0, 0.3438], ["N", 0.6667, 0.1667, 0.3438], ["N", 0.8333, 0.5, 0.3438], ["N", 0.0, 0.8333, 0.3438], ["N", 1.0, 0.3333, 0.3438], ["H", 0.3333, 1.0, 0.3232], ["H", 0.1667, 0.1667, 0.3232], ["H", 0.3333, 0.5, 0.3232], ["H", 0.5, 0.8333, 0.3232], ["H", 0.6667, 0.6667, 0.3232], ["H", 0.6667, 0.1667, 0.3232], ["H", 0.8333, 0.5, 0.3232], ["H", 0.0, 0.8333, 0.3232], ["H", 1.0, 0.3333, 0.3232], ["Ga", 0.9987, 0.4976, 0.0023], ["Ga", 0.1615, 0.8282, 0.9986], ["Ga", 0.996, 0.9925, 0.9994], ["Ga", 0.1674, 0.3347, 0.0013], ["Ga", 0.3325, 0.6659, 0.0004], ["Ga", 0.3344, 0.1698, 0.9976], ["Ga", 0.5021, 0.501, 0.0014], ["Ga", 0.6644, 0.8274, 0.001], ["Ga", 0.4997, 0.9953, 0.9985], ["Ga", 0.6663, 0.3285, 0.0022], ["Ga", 0.8321, 0.6581, 0.0013], ["Ga", 0.8395, 0.166, 0.9982], ["N", 0.1663, 0.6665, 0.0134], ["N", 0.3318, 0.9995, 0.0102], ["N", 0.1641, 0.1628, 0.0116], ["N", 0.3347, 0.5013, 0.0137], ["N", 0.4986, 0.8311, 0.0131], ["N", 0.4991, 0.3309, 0.0131], ["N", 0.6695, 0.6638, 0.014], ["N", 0.8322, 0.997, 0.0122], ["N", 0.6682, 0.1594, 0.012], ["N", 0.8325, 0.4948, 0.0148], ["N", 0.9981, 0.8284, 0.0133], ["N", 0.0004, 0.3316, 0.0136], ["Ga", 0.1669, 0.6673, 0.0525], ["Ga", 0.333, 0.0001, 0.0511], ["Ga", 0.1664, 0.1657, 0.0517], ["Ga", 0.3336, 0.5008, 0.0527], ["Ga", 0.4996, 0.8332, 0.0523], ["Ga", 0.4994, 0.3328, 0.0524], ["Ga", 0.6673, 0.6663, 0.0529], ["Ga", 0.8335, 0.0, 0.0519], ["Ga", 0.6672, 0.1648, 0.0519], ["Ga", 0.8334, 0.4999, 0.0534], ["Ga", 1.0, 0.8327, 0.0524], ["Ga", 0.9997, 0.3327, 0.0527], ["N", 0.0, 0.5, 0.0654], ["N", 0.1667, 0.8333, 0.0654], ["N", 0.0, 0.0, 0.0654], ["N", 0.1667, 0.3333, 0.0654], ["N", 0.3333, 0.6667, 0.0654], ["N", 0.3333, 0.1667, 0.0654], ["N", 0.5, 0.5, 0.0654], ["N", 0.6667, 0.8333, 0.0654], ["N", 0.5, 0.0, 0.0654], ["N", 0.6667, 0.3333, 0.0654], ["N", 0.8333, 0.6667, 0.0654], ["N", 0.8333, 0.1667, 0.0654], ["Ga", 0.0, 0.5, 0.1049], ["Ga", 0.1667, 0.8333, 0.1049], ["Ga", 0.0, 0.0, 0.1049], ["Ga", 0.1667, 0.3333, 0.1049], ["Ga", 0.3333, 0.6667, 0.1049], ["Ga", 0.3333, 0.1667, 0.1049], ["Ga", 0.5, 0.5, 0.1049], ["Ga", 0.6667, 0.8333, 0.1049], ["Ga", 0.5, 0.0, 0.1049], ["Ga", 0.6667, 0.3333, 0.1049], ["Ga", 0.8333, 0.6667, 0.1049], ["Ga", 0.8333, 0.1667, 0.1049], ["N", 0.1667, 0.6667, 0.1178], ["N", 0.3333, 1.0, 0.1178], ["N", 0.1667, 0.1667, 0.1178], ["N", 0.3333, 0.5, 0.1178], ["N", 0.5, 0.8333, 0.1178], ["N", 0.5, 0.3333, 0.1178], ["N", 0.6667, 0.6667, 0.1178], ["N", 0.8333, 1.0, 0.1178], ["N", 0.6667, 0.1667, 0.1178], ["N", 0.8333, 0.5, 0.1178], ["N", 0.0, 0.8333, 0.1178], ["N", 1.0, 0.3333, 0.1178], ["Ga", 0.1667, 0.6667, 0.1573], ["Ga", 0.3333, 1.0, 0.1573], ["Ga", 0.1667, 0.1667, 0.1573], ["Ga", 0.3333, 0.5, 0.1573], ["Ga", 0.5, 0.8333, 0.1573], ["Ga", 0.5, 0.3333, 0.1573], ["Ga", 0.6667, 0.6667, 0.1573], ["Ga", 0.8333, 1.0, 0.1573], ["Ga", 0.6667, 0.1667, 0.1573], ["Ga", 0.8333, 0.5, 0.1573], ["Ga", 0.0, 0.8333, 0.1573], ["Ga", 1.0, 0.3333, 0.1573], ["N", 0.0, 0.5, 0.1702], ["N", 0.1667, 0.8333, 0.1702], ["N", 0.0, 0.0, 0.1702], ["N", 0.1667, 0.3333, 0.1702], ["N", 0.3333, 0.6667, 0.1702], ["N", 0.3333, 0.1667, 0.1702], ["N", 0.5, 0.5, 0.1702], ["N", 0.6667, 0.8333, 0.1702], ["N", 0.5, 0.0, 0.1702], ["N", 0.6667, 0.3333, 0.1702], ["N", 0.8333, 0.6667, 0.1702], ["N", 0.8333, 0.1667, 0.1702], ["Ga", 0.0, 0.5, 0.2098], ["Ga", 0.1667, 0.8333, 0.2098], ["Ga", 0.0, 0.0, 0.2098], ["Ga", 0.1667, 0.3333, 0.2098], ["Ga", 0.3333, 0.6667, 0.2098], ["Ga", 0.3333, 0.1667, 0.2098], ["Ga", 0.5, 0.5, 0.2098], ["Ga", 0.6667, 0.8333, 0.2098], ["Ga", 0.5, 0.0, 0.2098], ["Ga", 0.6667, 0.3333, 0.2098], ["Ga", 0.8333, 0.6667, 0.2098], ["Ga", 0.8333, 0.1667, 0.2098], ["N", 0.1667, 0.6667, 0.2227], ["N", 0.3333, 1.0, 0.2227], ["N", 0.1667, 0.1667, 0.2227], ["N", 0.3333, 0.5, 0.2227], ["N", 0.5, 0.8333, 0.2227], ["N", 0.5, 0.3333, 0.2227], ["N", 0.6667, 0.6667, 0.2227], ["N", 0.8333, 1.0, 0.2227], ["N", 0.6667, 0.1667, 0.2227], ["N", 0.8333, 0.5, 0.2227], ["N", 0.0, 0.8333, 0.2227], ["N", 1.0, 0.3333, 0.2227], ["H", 0.3333, 1.0, 0.2433], ["H", 0.1667, 0.1667, 0.2433], ["H", 0.3333, 0.5, 0.2433], ["H", 0.5, 0.8333, 0.2433], ["H", 0.6667, 0.6667, 0.2433], ["H", 0.6667, 0.1667, 0.2433], ["H", 0.8333, 0.5, 0.2433], ["H", 0.0, 0.8333, 0.2433], ["H", 1.0, 0.3333, 0.2433], ["Sc", 0.6601, 0.2587, 0.8928], ["O", 0.1368, 0.6623, 0.65], ["O", 0.9299, 0.5865, 0.746], ["O", 0.5284, 0.5332, 0.6037], ["O", 0.1918, 0.367, 0.9644], ["O", 0.3205, 0.048, 0.6426], ["Ta", 0.6544, 0.4748, 0.6323], ["Sc", 0.0959, 0.7474, 0.8844], ["Ta", 0.1181, 0.1969, 0.7432], ["O", 0.6765, 0.4211, 0.9145], ["O", 0.9776, 0.3842, 0.8185], ["O", 0.9245, 0.6028, 0.8145], ["O", 0.7918, 0.1359, 0.6031], ["O", 0.0056, 0.0039, 0.7561], ["O", 0.2375, 0.9121, 0.8627], ["O", 0.1247, 0.4712, 0.9219], ["Ta", 0.3023, 0.5897, 0.7478], ["O", 0.192, 0.5875, 0.775], ["O", 0.3321, 0.6606, 0.6045], ["O", 0.9065, 0.1312, 0.9045], ["O", 0.1805, 0.8322, 0.6035], ["O", 0.3286, 0.5357, 0.6467], ["O", 0.0258, 0.3681, 0.6503], ["O", 0.6883, 0.3323, 0.966], ["O", 0.1127, 0.8212, 0.7699], ["O", 0.4651, 0.1984, 0.8791], ["O", 0.1142, 0.8367, 0.7072], ["O", 0.8615, 0.6801, 0.6016], ["Ta", 0.9637, 0.8012, 0.9406], ["O", 0.674, 0.3838, 0.6025], ["O", 0.7719, 0.7282, 0.9242], ["Ta", 0.0085, 0.7095, 0.6248], ["O", 0.2685, 0.7881, 0.9159], ["O", 0.1202, 0.7916, 0.9617], ["O", 0.8946, 0.3281, 0.7572], ["Ta", 0.8065, 0.4563, 0.9406], ["Ta", 0.3164, 0.3445, 0.9416], ["O", 0.577, 0.0826, 0.6498], ["Ta", 0.4824, 0.2795, 0.7319], ["O", 0.874, 0.2949, 0.6967], ["Ta", 0.1501, 0.6266, 0.9411], ["O", 0.6823, 0.346, 0.6585], ["O", 0.9847, 0.6339, 0.922], ["Sc", 0.0, 0.8107, 0.7408], ["O", 0.1574, 0.3652, 0.6019], ["Sc", 0.8922, 0.426, 0.6648], ["O", 0.2247, 0.4058, 0.7375], ["O", 0.3439, 0.2142, 0.9609], ["O", 0.4713, 0.3317, 0.6434], ["Sc", 0.0406, 0.6356, 0.7811], ["O", 0.2835, 0.1919, 0.7388], ["O", 0.8546, 0.5735, 0.647], ["Sc", 0.6226, 0.6046, 0.7723], ["Sc", 0.8604, 0.7649, 0.838], ["Sc", 0.9735, 0.1883, 0.6733], ["O", 0.4969, 0.9779, 0.6039], ["Ta", 0.5623, 0.2538, 0.7971], ["O", 0.5311, 0.7792, 0.9181], ["Ta", 0.1519, 0.062, 0.6278], ["O", 0.439, 0.4933, 0.9177], ["O", 0.9955, 0.4982, 0.9648], ["O", 0.9861, 0.554, 0.6964], ["O", 0.8867, 0.9028, 0.8636], ["O", 0.1194, 0.1651, 0.6525], ["Sc", 0.0131, 0.0413, 0.8875], ["Ta", 0.4632, 0.8994, 0.9268], ["Ta", 0.4878, 0.1847, 0.6602], ["O", 0.9125, 0.6537, 0.864], ["O", 0.8026, 0.7573, 0.7577], ["Ta", 0.32, 0.1003, 0.8561], ["O", 0.3376, 0.8734, 0.675], ["O", 0.6084, 0.4359, 0.795], ["O", 0.847, 0.3256, 0.9217], ["O", 0.561, 0.0502, 0.9059], ["O", 0.1554, 0.233, 0.9204], ["Ta", 0.8724, 0.4142, 0.7255], ["O", 0.6859, 0.3501, 0.7237], ["O", 0.288, 0.1736, 0.6019], ["O", 0.2698, 0.6801, 0.718], ["O", 0.0528, 0.8967, 0.9088], ["O", 0.8315, 0.625, 0.964], ["O", 0.7786, 0.3521, 0.8609], ["O", 0.4988, 0.1836, 0.7626], ["O", 0.8043, 0.0436, 0.655], ["O", 0.4784, 0.6573, 0.7623], ["O", 0.898, 0.1797, 0.9625], ["Ta", 0.9356, 0.5044, 0.8456], ["O", 0.8189, 0.0507, 0.7937], ["Ta", 0.9884, 0.2655, 0.9303], ["O", 0.9771, 0.9407, 0.9631], ["O", 0.3055, 0.6736, 0.9632], ["Ta", 0.1818, 0.7356, 0.691], ["O", 0.6492, 0.8325, 0.6053], ["O", 0.6287, 0.6255, 0.6492], ["O", 0.1856, 0.1445, 0.8637], ["O", 0.4121, 0.1553, 0.8212], ["O", 0.72, 0.7466, 0.8058], ["Sc", 0.3527, 0.8764, 0.6334], ["Ta", 0.8647, 0.9067, 0.7864], ["O", 0.5115, 0.8223, 0.6449], ["Ta", 0.5042, 0.6601, 0.6295], ["O", 0.0487, 0.8677, 0.6444], ["Ta", 0.1654, 0.495, 0.6253], ["O", 0.6385, 0.7847, 0.9654], ["O", 0.0063, 0.0024, 0.6027], ["O", 0.0314, 0.5387, 0.6047], ["O", 0.0273, 0.164, 0.7112], ["O", 0.493, 0.9721, 0.9613], ["O", 0.0667, 0.2516, 0.7774], ["O", 0.4463, 0.1968, 0.6964], ["O", 0.0981, 0.5843, 0.8654], ["Ta", 0.6725, 0.0039, 0.6281], ["O", 0.7148, 0.2307, 0.8006], ["Ta", 0.5888, 0.6624, 0.9363], ["Ta", 0.9062, 0.2517, 0.7911], ["O", 0.988, 0.9153, 0.8111], ["O", 0.4935, 0.5068, 0.9644], ["O", 0.5283, 0.4561, 0.7401]]}, "definitions": "The barrier for holes is the channel's valence edge less the insulator's, and that for electrons is the insulator's conduction edge less the channel's. By our own rule, the glass's valence edge passes over one filled level for every 20 anions, which in oxides usually puts it 0.2 to 0.7 eV under the highest, and with nitrogen can put it further. Its conduction edge passes over up to as many empty levels that are spread over fewer than ten atoms.", "run_times": ["r²SCAN and HSE06 on the channel's crystal (4 atoms): 11 s on 16 vCPUs (Intel Xeon).", "melt, quench and vibrations of the glass with PET-MAD, 6 runs (96 atoms): 1,505 to 1,688 s each on 4 vCPUs (AMD EPYC).", "r²SCAN relaxation of the glass in the DFT code, 6 runs (96 atoms): 323 to 549 s each on 16 vCPUs (Intel Xeon).", "levels of the glass in the DFT code, once with HSE06 and twice with dielectric-dependent PBE0, 6 runs (96 atoms): 288 to 812 s each on 16 vCPUs (Intel Xeon).", "melt and quench of the insulator on the channel with PET-MAD, 10 runs (286 atoms): 1,160 to 1,697 s each on 16 vCPUs (AMD EPYC).", "r²SCAN relaxation of the stack in the DFT code, 10 runs (376 atoms): 507 to 1,589 s each on 16 vCPUs (Intel Xeon)."]}